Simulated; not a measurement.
{"material": "amorphous SiO₂/largely crystalline HfO₂ with an oxide layer of 50% B and 50% Mg", "family": "dipole layers between amorphous silica and largely crystalline hafnia", "design": {"dopant": "Mg", "codopant": "B", "share": 50}, "added_cations_1e14_per_cm2": {"B": 3.63, "Mg": 3.63}, "method": "Learned potentials made this structure. NEP89 quenched the two films, and PET-MAD relaxed them, and then, with every mass set to 25 u, melted the middle of the stack at 5000 K, held it at 3200 K for 4.5 ps, cooled it to 1400 K in 9 ps and then to 100 K, and relaxed it. r²SCAN at 500 eV (PAW, Γ point, dipole correction) then relaxed it for up to 12 steps, towards 0.12 eV/Å. Atoms tagged 0 stayed where the potentials put them, and those tagged 2 moved as one body. The undoped stacks' and crystalline oxides' values were calculated beforehand in the DFT code, with the same PAW files. A threshold shift is the vacuum step of a blank, which is the same stack with a layer of HfO₂, less this stack's.", "check_against_measurements": "This method missed its check: for six elements, differences between mean shifts were 0.32 V off, where 0.25 was allowed and predicting no change gives 0.44. That supports a large change's direction, and not its size. The other quantities are unchecked.", "limits": "There is no silicon channel, gate metal or fixed charge, and the layer was put at the interface by hand. The potentials have no explicit long-range electrostatics. PET-MAD's energies favour large dipoles more than r²SCAN's do, so it probably exaggerates differences between layers. The slab's free faces can set its gap. The melt's height is fixed by an assumed volume for each oxide, which the added thickness mostly repeats.", "note": "This is one small glass. Its step scatters from glass to glass by 0.6 to 1.2 V, depending on the layer, so only the mean of many is a prediction. A state's shares are as the DFT code divides it among the atoms, and another division would give other shares.", "zero_of_the_shifts": "The blank only adds HfO₂ to HfO₂, which should shift nothing, yet its vacuum step lies 0.26 ± 0.05 V from that of the stack with no layer, for an unknown cause. So the zero of these shifts is unsure by about that much, and those from the blank were mostly more negative than the measured ones. This layer's mean shift is negative from the blank and positive from the stack with no layer, so the calculation doesn't show which way it moves a threshold.", "threshold_shift_of_all_cells_V": {"mean": -0.23, "standard_error": 0.079, "cells": 127, "mean_from_the_stack_with_no_layer": 0.039}, "r2SCAN": {"vacuum_step_hafnia_less_silica_eV": -1.435, "slab_gap_eV": 3.541, "highest_filled_state_shares": {"O": 0.94, "Si": 0.05, "Hf": 0.0, "B": 0.0, "Mg": 0.02}, "lowest_empty_state_shares": {"O": 0.43, "Si": 0.0, "Hf": 0.55, "B": 0.01, "Mg": 0.01}, "threshold_shift_V": -0.395, "largest_force_left_eV_per_angstrom": 0.097, "dopants": {"B": {"effective_coordination_number": 2.92, "oxygen_bond_angstrom": 1.377, "share_of_its_oxygens_on_Si": 0.17, "share_of_its_oxygens_on_Hf": 0.92}, "Mg": {"effective_coordination_number": 3.69, "oxygen_bond_angstrom": 2.004, "share_of_its_oxygens_on_Si": 0.67, "share_of_its_oxygens_on_Hf": 0.67}}, "Si_O_Si_bridges": 39, "oxygens_on_one_Si": 18, "O_O_bonds": 0}, "structure_from_the_learned_potentials": {"cell_angstrom": [10.5, 10.5, 28.0], "elements": "O O Si O O Si O O O O Si Si O Si O O Si Si Si O Si O O O Si Si O O O O Si Si O O O O Si O O O O O Si O Si Si O Si O O O O Si O O O O O O O O Si O Si Si Si O O Si O O O O O Hf O O O O O O Hf Hf Hf Hf O Hf Hf O O O O O O O Hf O Hf O O O O O O Hf O Hf Hf O O Hf O Hf O O O O O Hf Hf Hf O O Hf O O O Hf O O O Hf Hf O O Hf O O O O Hf Hf O O O O O B O B B O Mg O Mg B O Mg O Mg O O", "tags": "100111001101111001110010100101000110100000010100001100010110011111110101211221212111122111112222212112211222112221221111111122221112212212112222111111111111111111", "positions_angstrom": [[9.042, 0.573, 16.674], [4.109, 6.675, 7.287], [1.584, 4.051, 7.81], [8.836, 5.198, 14.637], [7.632, 6.307, 10.716], [2.044, 4.904, 10.867], [2.352, 7.379, 5.534], [8.678, 5.124, 7.427], [7.937, 1.404, 10.593], [9.042, 3.536, 9.588], [1.629, 8.667, 6.255], [10.137, 4.983, 15.601], [9.861, 7.268, 11.757], [1.595, 9.481, 9.133], [5.4, 0.825, 10.427], [1.655, 8.47, 7.881], [7.398, 9.168, 8.343], [2.834, 9.228, 13.443], [0.165, 8.711, 11.74], [10.206, 2.019, 11.718], [3.836, 0.393, 6.112], [2.869, 3.189, 7.342], [3.916, 8.387, 12.546], [0.127, 3.354, 7.646], [3.801, 6.834, 12.072], [7.943, 5.652, 6.063], [7.91, 9.407, 5.243], [0.507, 8.95, 10.183], [6.96, 10.434, 7.423], [3.058, 9.783, 9.798], [5.672, 6.67, 7.707], [6.789, 10.482, 5.802], [5.194, 10.15, 5.562], [1.426, 0.51, 8.567], [1.415, 9.008, 12.694], [5.534, 3.272, 6.469], [7.403, 5.901, 14.358], [0.074, 8.82, 5.767], [6.182, 8.06, 8.403], [6.534, 6.389, 6.376], [7.602, 4.289, 5.191], [2.514, 9.981, 5.86], [3.943, 3.288, 6.113], [3.123, 2.103, 9.902], [9.007, 8.393, 5.969], [6.785, 0.276, 10.84], [3.984, 0.674, 7.718], [2.973, 6.073, 6.281], [8.116, 2.613, 7.094], [3.692, 1.853, 5.358], [3.151, 4.024, 11.669], [1.685, 4.537, 9.365], [9.042, 3.619, 7.942], [3.614, 4.779, 5.459], [7.008, 1.477, 5.158], [5.149, 6.564, 11.18], [8.846, 6.849, 5.416], [2.57, 6.467, 11.064], [0.775, 4.727, 11.872], [8.65, 8.45, 7.568], [5.913, 5.393, 8.675], [3.041, 0.806, 9.05], [9.377, 9.565, 12.201], [8.936, 2.574, 10.908], [6.771, 3.714, 12.383], [6.186, 5.638, 10.318], [5.867, 0.636, 15.166], [6.014, 4.117, 10.961], [7.038, 2.917, 5.928], [7.53, 9.495, 9.938], [1.665, 5.462, 7.032], [8.38, 3.751, 11.967], [0.484, 5.962, 22.836], [3.598, 6.038, 13.538], [3.352, 4.285, 18.23], [8.124, 7.703, 20.827], [5.404, 0.708, 21.022], [8.97, 8.692, 16.364], [8.169, 2.451, 22.781], [2.75, 9.444, 18.94], [0.479, 2.462, 22.841], [4.062, 1.588, 15.167], [2.398, 7.326, 18.875], [0.371, 1.653, 15.731], [4.035, 6.772, 15.503], [0.477, 9.465, 22.842], [6.876, 4.203, 22.408], [9.232, 7.6, 18.104], [3.191, 7.667, 17.111], [0.853, 2.432, 13.748], [7.301, 7.19, 17.68], [10.144, 3.495, 16.433], [8.124, 4.2, 20.823], [8.169, 9.448, 22.787], [5.404, 4.208, 21.018], [1.626, 7.713, 22.413], [0.154, 0.71, 21.025], [2.585, 0.972, 18.661], [2.874, 7.719, 20.826], [1.762, 2.949, 18.591], [0.285, 9.999, 15.463], [8.124, 0.7, 20.829], [5.404, 7.711, 21.02], [6.347, 1.09, 18.142], [7.941, 8.213, 11.882], [0.152, 7.712, 21.026], [4.288, 2.458, 21.308], [6.875, 7.703, 22.411], [9.247, 1.539, 13.969], [9.418, 2.459, 19.079], [1.624, 0.713, 22.416], [8.174, 5.947, 22.782], [9.54, 2.457, 21.31], [3.847, 3.13, 14.003], [5.728, 2.456, 22.836], [2.92, 9.464, 22.786], [6.886, 9.989, 12.281], [3.651, 0.175, 16.93], [0.003, 4.268, 18.448], [1.96, 9.316, 16.696], [2.216, 4.056, 13.536], [1.644, 5.444, 18.441], [1.011, 5.112, 14.803], [8.381, 0.816, 18.644], [2.875, 4.211, 20.822], [2.925, 5.963, 22.777], [2.922, 2.466, 22.784], [9.542, 5.957, 21.309], [9.921, 5.86, 16.924], [6.544, 4.869, 13.466], [4.019, 5.95, 19.176], [9.538, 9.46, 21.313], [6.873, 0.703, 22.413], [9.103, 9.507, 19.09], [5.731, 5.956, 22.832], [4.292, 5.96, 21.304], [9.592, 5.902, 19.263], [0.154, 4.208, 21.024], [2.214, 2.152, 15.91], [0.752, 8.112, 17.855], [1.629, 4.21, 22.411], [4.287, 9.46, 21.311], [5.726, 9.456, 22.839], [2.875, 0.717, 20.829], [6.278, 2.273, 12.754], [5.58, 8.129, 16.271], [3.22, 0.22, 13.855], [6.527, 7.2, 16.614], [6.436, 6.111, 15.679], [5.306, 2.04, 18.019], [9.565, 9.856, 16.151], [2.74, 8.415, 14.891], [7.217, 0.859, 13.778], [4.923, 2.71, 16.923], [5.564, 10.049, 16.703], [10.207, 1.973, 13.104], [1.034, 0.525, 17.568], [4.498, 2.434, 11.126], [7.549, 7.298, 13.578], [9.479, 5.426, 11.372], [3.645, 5.138, 16.446], [4.368, 2.303, 19.084]]}, "structure_after_r2SCAN": {"cell_angstrom": [10.5, 10.5, 28.0], "elements": "O O Si O O Si O O O O Si Si O Si O O Si Si Si O Si O O O Si Si O O O O Si Si O O O O Si O O O O O Si O Si Si O Si O O O O Si O O O O O O O O Si O Si Si Si O O Si O O O O O Hf O O O O O O Hf Hf Hf Hf O Hf Hf O O O O O O O Hf O Hf O O O O O O Hf O Hf Hf O O Hf O Hf O O O O O Hf Hf Hf O O Hf O O O Hf O O O Hf Hf O O Hf O O O O Hf Hf O O O O O B O B B O Mg O Mg B O Mg O Mg O O", "tags": "100111001101111001110010100101000110100000010100001100010110011111110101211221212111122111112222212112211222112221221111111122221112212212112222111111111111111111", "positions_angstrom": [[9.031, 0.466, 16.494], [4.109, 6.675, 7.287], [1.584, 4.051, 7.81], [8.806, 5.115, 14.489], [7.633, 6.25, 10.713], [2.024, 4.914, 10.838], [2.352, 7.379, 5.534], [8.678, 5.124, 7.427], [7.92, 1.376, 10.562], [9.012, 3.532, 9.575], [1.629, 8.667, 6.255], [10.101, 4.894, 15.461], [9.847, 7.254, 11.671], [1.568, 9.499, 9.115], [5.38, 0.795, 10.413], [1.655, 8.47, 7.881], [7.398, 9.168, 8.343], [2.847, 9.188, 13.33], [0.141, 8.698, 11.694], [10.226, 1.984, 11.612], [3.836, 0.393, 6.112], [2.869, 3.189, 7.342], [3.938, 8.366, 12.436], [0.127, 3.354, 7.646], [3.795, 6.811, 11.986], [7.943, 5.652, 6.063], [7.91, 9.407, 5.243], [0.438, 9.016, 10.144], [6.96, 10.434, 7.423], [3.022, 9.788, 9.799], [5.672, 6.67, 7.707], [6.789, 10.482, 5.802], [5.194, 10.15, 5.562], [1.426, 0.52, 8.532], [1.42, 8.947, 12.614], [5.534, 3.272, 6.469], [7.374, 5.84, 14.272], [0.074, 8.82, 5.767], [6.182, 8.06, 8.403], [6.534, 6.389, 6.376], [7.602, 4.289, 5.191], [2.514, 9.981, 5.86], [3.943, 3.288, 6.113], [3.109, 2.094, 9.902], [9.007, 8.393, 5.969], [6.767, 0.251, 10.827], [3.984, 0.674, 7.718], [2.973, 6.073, 6.281], [8.116, 2.613, 7.094], [3.692, 1.853, 5.358], [3.149, 4.042, 11.611], [1.654, 4.529, 9.354], [9.042, 3.619, 7.942], [3.614, 4.779, 5.459], [7.008, 1.477, 5.158], [5.144, 6.516, 11.126], [8.846, 6.849, 5.416], [2.551, 6.477, 10.99], [0.768, 4.727, 11.852], [8.65, 8.45, 7.568], [5.913, 5.393, 8.675], [3.031, 0.801, 9.043], [9.364, 9.524, 12.233], [8.922, 2.542, 10.866], [6.767, 3.652, 12.339], [6.193, 5.586, 10.302], [5.867, 0.568, 15.059], [6.023, 4.057, 10.918], [7.038, 2.917, 5.928], [7.536, 9.478, 9.934], [1.665, 5.462, 7.032], [8.381, 3.697, 11.951], [0.516, 5.845, 22.65], [3.596, 6.016, 13.443], [3.356, 4.175, 18.042], [8.156, 7.586, 20.641], [5.436, 0.591, 20.836], [8.956, 8.584, 16.212], [8.201, 2.334, 22.595], [2.641, 9.337, 18.75], [0.511, 2.345, 22.655], [4.077, 1.53, 15.027], [2.373, 7.198, 18.698], [0.382, 1.561, 15.582], [4.063, 6.712, 15.388], [0.509, 9.347, 22.656], [6.909, 4.085, 22.222], [9.226, 7.494, 17.961], [3.209, 7.587, 16.983], [0.91, 2.369, 13.623], [7.286, 7.096, 17.609], [10.138, 3.394, 16.266], [8.156, 4.083, 20.637], [8.201, 9.331, 22.601], [5.436, 4.09, 20.832], [1.658, 7.596, 22.227], [0.186, 0.593, 20.839], [2.575, 0.878, 18.482], [2.906, 7.602, 20.64], [1.756, 2.838, 18.449], [0.28, 9.889, 15.304], [8.156, 0.582, 20.643], [5.436, 7.594, 20.834], [6.361, 1.018, 17.982], [7.93, 8.186, 11.843], [0.184, 7.595, 20.84], [4.32, 2.341, 21.122], [6.907, 7.586, 22.225], [9.296, 1.5, 13.866], [9.436, 2.338, 18.898], [1.656, 0.595, 22.23], [8.206, 5.83, 22.596], [9.572, 2.34, 21.124], [3.888, 3.056, 13.842], [5.76, 2.339, 22.65], [2.952, 9.347, 22.6], [6.876, 9.949, 12.256], [3.658, 0.096, 16.803], [0.006, 4.156, 18.283], [1.938, 9.214, 16.556], [2.241, 4.018, 13.474], [1.648, 5.322, 18.203], [0.986, 5.064, 14.7], [8.399, 0.712, 18.462], [2.907, 4.093, 20.636], [2.957, 5.846, 22.591], [2.954, 2.348, 22.598], [9.574, 5.839, 21.123], [9.842, 5.748, 16.782], [6.493, 4.822, 13.392], [4.018, 5.826, 18.985], [9.57, 9.342, 21.127], [6.905, 0.586, 22.227], [9.138, 9.415, 18.918], [5.763, 5.839, 22.646], [4.324, 5.842, 21.118], [9.645, 5.804, 19.104], [0.186, 4.09, 20.838], [2.234, 2.103, 15.791], [0.739, 7.967, 17.65], [1.661, 4.093, 22.225], [4.319, 9.343, 21.125], [5.759, 9.338, 22.653], [2.907, 0.6, 20.643], [6.3, 2.206, 12.718], [5.593, 8.065, 16.186], [3.212, 0.19, 13.719], [6.523, 7.126, 16.536], [6.426, 6.037, 15.604], [5.317, 1.954, 17.862], [9.558, 9.746, 15.984], [2.786, 8.374, 14.773], [7.269, 0.809, 13.741], [4.934, 2.662, 16.784], [5.56, 9.976, 16.576], [10.254, 1.929, 12.992], [1.02, 0.439, 17.385], [4.475, 2.401, 11.148], [7.507, 7.252, 13.524], [9.466, 5.394, 11.357], [3.632, 5.053, 16.254], [4.374, 2.188, 18.919]]}, "run_times": ["melt and quench of 2 cells with the learned potential PET-MAD, 64 runs (162 atoms): 2,674 to 4,575 s each on 4 vCPUs (AMD EPYC, Intel Xeon).", "r²SCAN relaxation, 128 runs (162 atoms): 99 to 1,332 s each on 16 vCPUs (AMD EPYC, Intel Xeon).", "HSE06 single point, 4 runs (162 atoms): 365 to 832 s each on 16 vCPUs (AMD EPYC, Intel Xeon)."]}